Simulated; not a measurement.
{"formula": "Rb2AgAsS4", "space_group": "Fddd", "property": "effective masses", "method": {"name": "r²SCAN+rVV10 without spin–orbit coupling or phonons, as the bare bands' conductivity masses, averaged over each edge's carriers at 300 K", "program": "The DFT code and BoltzTraP2 26.3.1", "known_error": "In our tests against HSE06 with spin–orbit coupling, r²SCAN's mean masses were 8% off for the electrons of 12 semiconductors and 13% off for the holes of nine, which were mostly too light."}, "notes": ["A carrier's mass is the harmonic mean over directions.", "The distance to the next band is the least at one k-point, among the states within 0.1 eV of the edge.", "Coordinates of k are in the reciprocal axes of the conventional cell.", "The remaining notes are on the crystal's structure and ground state.", "r²SCAN+rVV10 puts Cu's and Ag's filled d levels too high, so such a compound's gap is typically 0.6 to 1.1 eV too narrow, and can close."], "caution": "The crystal's structure or ground state is in some doubt; see the notes after the results.", "structure": {"origin_choice": 2, "cell": {"a": 6.394, "b": 12.81, "c": 22.451}, "sites": [["Rb", "16g", 0.125, 0.125, 0.4422], ["Ag", "8a", 0.125, 0.125, 0.125], ["As", "8b", 0.125, 0.125, 0.625], ["S", "32h", 0.0754, 0.2781, 0.9309]], "relaxed_in": "r²SCAN+rVV10", "starting_structure": "a calculated one from the Open Quantum Materials Database"}, "values": {"electron_mass_mₑ": 0.64, "electron_masses_by_direction_mₑ": {"along c": 0.57, "along b": 0.58, "along a": 0.87}, "electron_density_of_states_mass_mₑ": 0.61, "effective_density_of_conduction_states_at_300_K_per_cm3": 1.2e+19, "conduction_bottom_at": "Γ", "distance_to_the_next_conduction_band_eV": 0.64, "hole_mass_mₑ": 2.0, "hole_masses_by_direction_mₑ": {"along a": 0.93, "along b": 3.4, "along c": 8.2}, "hole_density_of_states_mass_mₑ": 3.3, "effective_density_of_valence_states_at_300_K_per_cm3": 1.5e+20, "valence_top_at": "near k = (0.49, 0, 0.05)", "distance_to_the_next_valence_band_eV": 0.0}, "ground_state": {"method": "r²SCAN+rVV10", "program": "dft", "energy_above_hull_meV_per_atom": 26, "magnetic_order": "none"}, "notes_on_the_results": {"notes": ["The remaining notes are on the crystal's structure and ground state.", "Another structure of this formula, one from OQMD in space group P-1, lies 26 meV per atom below the crystal."]}, "run_times": {"this_property": ["r²SCAN+rVV10 single point with band energies, 5 runs (16 atoms, 20 k-points): from 5 s (bands at 37 k-points) to 51 s (bands at 185 k-points) on 16 vCPUs, summing to 2.2 min.", "r²SCAN+rVV10 single point with band energies (16 atoms, 20 k-points, bands at 1 k-point): 7 s on 4 vCPUs (Intel Xeon).", "BoltzTraP2, band interpolation and Boltzmann transport (16 atoms, 6 bands, 367 irreducible k-points): 5 s on 4 vCPUs (Intel Xeon).", "Together these used 36 vCPU-minutes."]}}